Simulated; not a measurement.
{"formula": "C4H6F4O2", "space_group": "P2_1/c", "property": "orbital make-up of the electronic states", "method": {"name": "r²SCAN+rVV10, with Löwdin's projections of the states", "program": "our DFT code", "known_error": "In our tests on 61 crystals, our DFT code and VASP agreed within 0.05 eV on a centre and 1 point on a share nine times in ten, but another choice of orbitals often changes a share by 10 to 60% of itself, and typically moves a centre by 0.1 eV, or by 0.3 for an early metal's d and 0.7 for a metal's p."}, "notes": ["Our DFT code projects the states on free atoms' orbitals, made orthogonal by Löwdin's method, and our own script averages over energy, so counts and shares are approximate.", "A shell's centre is the mean energy of the middle 80% of its filled states, over all its element's atoms, and its marks are the means around their 10% and 90% points. Its count includes its share of the bonds, so a formally empty shell has one too.", "What a shell has below the lowest energy that is counted, as in the 2s bands of N, O and F, is left out, so its count can be short.", "Energies are from the valence-band top, and states are counted down to −12 eV. A shell may have gaps between its marks, so its centre is a mean and needn't be a level. Weight in a distant band can pull a mark far out, and the centre too.", "The shares of the highest filled and the lowest empty state are means over any states that are degenerate with them. Those within 0.3 eV can differ, since a flatter band nearby can outweigh that state.", "The rest of the states lies in shells that aren't named, such as most elements' outer s, or in no orbital, as between the atoms.", "The remaining notes are on the crystal's structure and ground state.", "In a crystal of molecules, the gap in r²SCAN+rVV10 was typically 35 to 45% narrower than by G₀W₀ in our tests."], "structure": {"cell": {"a": 5.25, "b": 8.465, "c": 12.267, "beta": 99.87}, "sites": [["C", "4e", 0.0509, 0.2421, 0.0412], ["C", "4e", 0.2372, 0.738, 0.9969], ["C", "4e", 0.3295, 0.6305, 0.6925], ["C", "4e", 0.336, 0.7229, 0.1221], ["H", "4e", 0.0025, 0.6345, 0.7492], ["H", "4e", 0.077, 0.1253, 0.1807], ["H", "4e", 0.1172, 0.1367, 0.003], ["H", "4e", 0.1495, 0.1555, 0.5142], ["H", "4e", 0.429, 0.6611, 0.7754], ["H", "4e", 0.4398, 0.5377, 0.6599], ["O", "4e", 0.0748, 0.5767, 0.6918], ["O", "4e", 0.1046, 0.2349, 0.158], ["F", "4e", 0.1977, 0.6035, 0.1599], ["F", "4e", 0.3159, 0.606, 0.9481], ["F", "4e", 0.3668, 0.6376, 0.4596], ["F", "4e", 0.4133, 0.1741, 0.365]], "relaxed_in": "r²SCAN+rVV10", "starting_structure": "a measured one from the Crystallography Open Database"}, "values": {"filled_shells": {"C 2p": {"electrons_per_atom": 2.3, "centre_eV": -5.32, "lower_mark_eV": -8.7, "upper_mark_eV": -1.4}, "H 1s": {"electrons_per_atom": 0.6, "centre_eV": -4.81, "lower_mark_eV": -9.4, "upper_mark_eV": -1.2}, "O 2p": {"electrons_per_atom": 4.7, "centre_eV": -3.0, "lower_mark_eV": -7.4, "upper_mark_eV": -0.2}, "F 2p": {"electrons_per_atom": 5.3, "centre_eV": -4.63, "lower_mark_eV": -8.2, "upper_mark_eV": -2.7}}, "shares_within_0.3_eV_of_the_valence_band_top_percent": {"O 2p": 66, "C 2p": 16, "F 2p": 9, "H 1s": 5, "the rest": 3}, "shares_within_0.3_eV_of_the_conduction_band_bottom_percent": {"C 2p": 44, "H 1s": 14, "F 2p": 10, "O 2p": 5, "the rest": 28}, "shares_of_the_highest_filled_state_percent": {"O 2p": 60, "C 2p": 20, "F 2p": 13, "H 1s": 4, "the rest": 3}, "shares_of_the_lowest_empty_state_percent": {"C 2p": 45, "H 1s": 12, "F 2p": 10, "O 2p": 4, "the rest": 29}}, "ground_state": {"method": "r²SCAN+rVV10", "program": "our DFT code", "energy_above_hull_meV_per_atom": 243, "magnetic_order": "none"}, "notes_on_the_results": {"notes": ["The remaining notes are on the crystal's structure and ground state.", "Its volume ends 7% smaller than in the measured structure from which it began. The calculation leaves out thermal and zero-point expansion."]}, "run_times": {"this_property": ["Our DFT code, r²SCAN+rVV10 single point with density of states (64 atoms, 45 k-points, 385-point k-mesh for the density of states): 66 s on 16 vCPUs (AMD EPYC)."]}}